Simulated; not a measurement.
{"formula": "SrPd2Sb2", "space_group": "P4/nmm", "property": "surface energy and work function", "of": {"face": "(0 0 1)", "terminations": ["half a plane of Sr, with Sb at 1.23 Å beneath it as cut", "half a plane of Sr, with Pd at 1.41 Å beneath it as cut"]}, "method": {"name": "r²SCAN on a slab", "program": "dft", "known_error": "In our r²SCAN tests, work functions were 0.2 eV too low on average and up to 0.7 (37 faces of 16 crystals), and five elements' mean surface energies within 21% of measurement; compounds' are untested."}, "notes": ["The surface stress is rough: in our test on one face of a metal, it went from 0.8 to 1.9 N/m with the mesh and the thickness.", "The cut leaves half of one plane on each side, and a face that ends in a whole plane can have very different values.", "The cut breaks 18.4 Sr–Pd (3.49 to 3.59 Å), 18.4 Sr–Sb (3.52 to 3.64 Å) and 4.6 Pd–Sb (2.65 Å) bonds per nm², for the two new faces together.", "The slab's two sides differ, so its energy and stress are their means, and any pair of numbers is in the order of the terminations.", "The slab is bare and stoichiometric. A learned potential (PET-OMat) chose its cut and starting positions, from which r²SCAN relaxed it, with its middle held. A reconstruction may have been missed, and no other thickness was tried.", "The values leave out spin–orbit coupling."], "values": {"mean_surface_energy_J_per_m2": 1.02, "work_function_eV": [2.28, 1.89], "mean_tensile_surface_stress_averaged_over_directions_N_per_m": -0.7, "outer_atoms_move_out_from_slab_middle_A": [{"Sr": -0.39}, {"Sr": -0.49}]}, "structure": {"origin_choice": 2, "cell": {"a": 4.667, "c": 10.771}, "sites": [["Sr", "2c", 0.25, 0.25, 0.2407], ["Pd", "2a", 0.75, 0.25, 0], ["Pd", "2c", 0.25, 0.25, 0.6279], ["Sb", "2b", 0.75, 0.25, 0.5], ["Sb", "2c", 0.25, 0.25, 0.8735]], "relaxed_in": "r²SCAN", "starting_structure": "a calculated one from the Materials Project", "slab": {"atoms": 20, "thickness_A": 10.8, "surface_cell": {"a": 6.6, "b": 6.6, "gamma": 90.0}}}, "ground_state": {"method": "r²SCAN", "program": "dft", "energy_above_hull_meV_per_atom": 0, "magnetic_order": "none"}, "notes_on_the_results": {"notes": ["Another cut of this face gives 0.89 J/m², as the mean of its two sides."]}, "run_times": {"this_property": ["The learned potential PET-OMat, first guess at the structure, which DFT may not use (10 atoms): 8 s on 4 vCPUs (Intel Xeon).", "The learned potential PET-OMat, screening and relaxations of candidate slabs, 4 runs (at most 112 atoms): from 31 s (1 face) to 4.1 min (13 faces) on 16 vCPUs, summing to 6.2 min.", "r²SCAN relaxation in a fixed cell, 6 runs (cell with vacuum): from 12 s (10 atoms, 64 k-points, 4 steps) to 3.9 min (30 atoms, 32 k-points, 5 steps) on 16 vCPUs, summing to 10 min.", "r²SCAN single point, 10 runs: from 17 s (10 atoms, 1,008 k-points) to 2.3 min (60 atoms, 30 k-points, cell with vacuum) on 16 vCPUs, summing to 9.3 min.", "r²SCAN single point (10 atoms, 144 k-points, cell with vacuum): 33 s on 4 vCPUs (AMD EPYC).", "Together these used 6.9 vCPU-hours.", "These runs were for 6 cuts of its faces together."]}}